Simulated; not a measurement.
{"formula": "AgCd2AlO4", "space_group": "I-42m", "property": "point defect", "of": {"defect": "N on O's site"}, "method": {"name": "HSE06 supercell at one k-point, with the atoms held where r²SCAN left them after a search in PBEsol, and corrected for its size", "program": "VASP 6.6.1, with our DFT code for the band gap and the permittivities, and pydefect 0.10.1 for the correction"}, "notes": ["Charges from +1 to −1 were calculated, in a supercell of 64 atoms whose images lie 10.2 Å apart. There, at one mean-value k-point, away from Γ, VASP relaxed nine defect structures with PBEsol, and then, with r²SCAN, the best at each charge that the defect held. A relaxation stops, often at its first step in the second functional, once it is predicted to gain under 4 meV more in the first or 8 meV in the second, and that gain is counted. One that runs out of steps may have up to 50 meV left. The size correction (after Kumagai and Oba) uses a static permittivity of 9.7 to 19.1 by axis.", "The remaining notes are on the crystal's structure and ground state.", "r²SCAN puts Cu's and Ag's filled d levels too high, so such a compound's gap is typically 0.8 to 1.5 eV too narrow, and can close."], "caution": "Some of these results are doubtful; see the notes after them.", "structure": {"cell": {"a": 5.116, "c": 8.756}, "sites": [["Ag", "2a", 0, 0, 0], ["Cd", "4d", 0, 0.5, 0.25], ["Al", "2b", 0, 0, 0.5], ["O", "8i", 0.2011, 0.2011, 0.3854]], "relaxed_in": "r²SCAN", "starting_structure": "a calculated one from the Alexandria database"}, "values": {"host_band_gap_eV": 1.36, "stable_charges": [0], "further_charges_may_be_stable": true, "transition_levels": []}, "ground_state": {"method": "r²SCAN", "program": "our DFT code", "energy_above_hull_meV_per_atom": 93, "magnetic_order": "none"}, "notes_on_the_results": {"notes": ["VASP then ran HSE06 on three of the defect's structures and on the perfect cell, with the atoms held. Those are the states that were stable in r²SCAN or might become so, and the hybrid hasn't tested any other charge. The valence-band top is the perfect cell's highest level, moved by r²SCAN's step from its k-point to the true top, and the gap of 1.4 eV is HSE06's by our DFT code.", "The defect is neutral at every Fermi level, with no level found in the gap. No positive state was found to be stable in the gap. No negative state was found to be stable in the gap (though −1 misses by under 0.01 eV).", "Counting from the valence-band top, the study from r²SCAN's energies, in the same gap, has no level in the gap.", "At a charge of 0, with one unpaired electron and 77% of the atoms' spin on one N and one Ag, it has 1 Al at 1.85 Å, 1 Ag at 2.11 Å and 2 Cd at 2.20 Å, where O had 1 Al at 1.77 Å, 2 Cd at 2.19 Å and 1 Ag at 2.38 Å.", "In our runs such a defect very seldom keeps an odd electron at every Fermi level, so another stable charge and its level may well have been missed. Only the nearest neighbours are listed, so longer bonds may be left out."], "on_the_method": {"known_error": "Only two deep acceptors' levels were checked, which were 0.06 and 0.13 eV deeper than measured."}}, "run_times": {"this_property": ["Our DFT code, r²SCAN single point (8 atoms, 75 k-points): 6 s on 4 vCPUs (AMD EPYC).", "Our DFT code, HSE06 single point with band energies (8 atoms, 147 k-points, bands at 2 k-points): 8.9 min on 16 vCPUs (AMD EPYC).", "Our DFT code, r²SCAN single point with band energies (8 atoms, 6×6×6 k-mesh, bands at 4 k-points): 7 s on 4 vCPUs (AMD EPYC).", "Our DFT code, r²SCAN DFPT Γ-point phonons, permittivity and Born charges with their ground state (8 atoms, 300 k-points, 9×9×9 k-mesh for the density and further k-points of its own for the field's response): 67 s on 16 vCPUs (AMD EPYC).", "Our DFT code, r²SCAN DFPT Γ-point phonons with their ground state (8 atoms, 12×12×12 k-mesh): 79 s on 16 vCPUs (AMD EPYC).", "pydefect, finite-size charge corrections, 14 runs: 2 to 3 s each on 4 vCPUs (AMD EPYC), summing to 31 s.", "Its runs, timed or not, include those on the perfect crystal, and the semilocal search for the defect's structures."]}}